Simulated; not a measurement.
{"formula": "LiNiPO4", "space_group": "Pnma", "property": "the phonon spectrum, its stability, and the vibrational entropy and zero-point energy", "method": {"name": "harmonic phonons, starting from the crystal as relaxed in r²SCAN+U (U = 2.4 eV on Ni)", "program": "dft", "settings": {"functional": "r2SCAN+U"}, "run_in": "r²SCAN+U", "as_run": ["The LO–TO splitting is from Born charges and ε∞ found by perturbation theory with PBEsol+U, on the crystal as relaxed in that, with a U of 6.2 eV on Ni."], "by_quantity": ["standard entropy: r²SCAN+U, harmonic, at 298 K", "heat capacity: r²SCAN+U, harmonic, at constant volume, at 298 K", "highest phonon at Γ without LO–TO splitting: r²SCAN+U, harmonic"], "in_general": "Force constants come from frozen waves, after relaxing the crystal again if the functional is another, and the LO–TO splitting from Born charges. Anharmonicity is left out, so a structure that heat keeps stable can have imaginary modes. Soft modes depend strongly on the cell, and therefore on the functional. Nine in ten simple crystals' entropies lie within 6% of measured ones (76 tests; CRC Handbook; Robie and Hemingway, 1995). The DFT code gives the forces and Born charges. Our own scripts find the force constants and frequencies at the calculated wavevectors. phonopy interpolates between them, and the scripts sum over its modes."}, "notes": ["Dispersion: every mode's frequency in cm⁻¹ along three lines from Γ, in the reciprocal axes of the conventional cell, up to the wave that doubles the primitive cell. A point with * is interpolated. At ζ = 0 the modes have the field of a long wave along that line. On a superlattice under 10 Å across, a low mode with * can be off by half or more, as one was in HfVGe."], "structure": {"cell": {"a": 10.036, "b": 5.852, "c": 4.676}, "sites": [["Li", "4a", 0, 0, 0], ["Ni", "4c", 0.2253, 0.25, 0.4828], ["P", "4c", 0.4065, 0.25, 0.917], ["O", "4c", 0.0496, 0.25, 0.703], ["O", "4c", 0.4017, 0.25, 0.2424], ["O", "8d", 0.165, 0.5417, 0.2758]], "relaxed_in": "r²SCAN+U (U = 2.4 eV on Ni)", "starting_structure": "a measured one from the Crystallography Open Database"}, "values": {"has_no_imaginary_phonon_by_r²SCAN+U": true, "lowest_optical_phonon_at_Γ_(negative_if_imaginary)_by_r²SCAN+U_in_cm⁻¹": 114, "highest_phonon_at_Γ_without_the_LO_shift_by_r²SCAN+U_in_cm⁻¹": 1139, "lowest_phonon_among_the_waves_that_double_the_cell_(negative_if_imaginary)_by_r²SCAN+U_in_cm⁻¹": 68, "most_imaginary_phonon_(negative_or_0_if_there_is_none)_by_r²SCAN+U_in_cm⁻¹": 0, "top_of_the_phonon_spectrum_by_r²SCAN+U_in_cm⁻¹": 1172, "mean_phonon_frequency_by_r²SCAN+U_in_cm⁻¹": 470, "ratio_of_the_lowest_phonon_gap's_upper_edge_to_its_lower_(1_if_there_is_no_gap)_by_r²SCAN+U": 1.05, "zero-point_energy_by_r²SCAN+U_in_meV_per_atom": 87.4, "vibrational_entropy_at_298_K_by_r²SCAN+U_in_J/(K·mol_of_atoms)": 15.1, "harmonic_heat_capacity_at_298_K_by_r²SCAN+U_in_J/(K·mol_of_atoms)": 16.8}, "notes_on_the_results": {"notes": ["Harmonic phonons with r²SCAN+U, by frozen waves at 8 distinct wavevectors, interpolated by phonopy from a superlattice that is at least 9 Å across. The LO–TO splitting is from Born charges and ε∞ found by perturbation theory with PBEsol+U, on the crystal as relaxed in that, with a U of 6.2 eV on Ni.", "Stability: no mode is imaginary at the wavevectors that were calculated, and the interpolation finds none between them, though it can miss a weak instability to a uniform strain.", "At Γ the optical modes are at 114, 121, 126, 163, 171, 176, 181, 181, 193, 194, 195, 198, 201, 203, 215, 222, 226, 241, 242, 246, 254, 254, 255, 256, 258, 259, 270, 285, 291, 305, 306, 309, 311, 321, 323, 324, 328, 350, 355, 360, 367, 420, 439, 442, 443, 452, 460, 461, 467, 494, 494, 511, 516, 536, 538, 568, 572, 572, 582, 583, 591, 631, 636, 649, 649, 932, 933, 938, 938, 940, 948, 969, 977, 1004, 1015, 1023, 1070, 1070, 1085, 1096 and 1139 cm⁻¹. That is without the field of a longitudinal wave, with which the highest is 1172 cm⁻¹. No mode elsewhere is higher.", "On the zone's boundary, where a wave doubles the cell, the lowest mode at each point is 68 cm⁻¹ at q = (1/2, 0, 0), 110 cm⁻¹ at q = (0, 1/2, 0), 118 cm⁻¹ at q = (0, 0, 1/2), 120 cm⁻¹ at q = (1/2, 1/2, 0), 121 cm⁻¹ at q = (1/2, 0, 1/2), 142 cm⁻¹ at q = (1/2, 1/2, 1/2) and 142 cm⁻¹ at q = (0, 1/2, 1/2). The softest has 40% of its kinetic energy on Ni, 38% on O and 18% on P, and moves the atoms mostly along c. Here q is in the reciprocal axes of the conventional cell.", "Branches, with each element's share of their kinetic energy: 64 from 0 to 593 cm⁻¹ (53% O, 19% Ni, 18% Li); 4 from 625 to 660 cm⁻¹ (79% O, 17% P); 16 from 930 to 1172 cm⁻¹ (68% O, 32% P). The widest gap between them spans 270 cm⁻¹. The lowest gap runs from 593 to 625 cm⁻¹, and the frequency of its upper edge is 1.05 times that of its lower edge.", "The mean frequency is 470 cm⁻¹. By element it is 344 for Li, 214 for Ni, 642 for P and 522 for O. At 298 K the root-mean-square displacement along one axis, averaged over all directions, is 0.122 Å for Li, 0.068 Å for Ni, 0.061 Å for P and 0.078 Å for O. On a superlattice under 10 Å across they may be off by 5% or more, since it has few of the long waves on which they rest.", "The zero-point energy is 87.4 meV per atom, and the vibrational free energy, with it, is 68 meV per atom at 298 K, −2 at 600 K and −147 at 1000 K. At 298 K the entropy is 15.1 and the heat capacity at constant volume 16.8 J/(K·mol of atoms), which is 67% of 3R. These leave out anharmonicity, thermal expansion and the spins' part.", "Along (ζ, 0, 0), ζ = 0: 0 (×3), 114, 121, 126, 164, 171, 176, 181, 181, 193, 194, 195, 198, 201, 203, 215, 222, 226, 241, 242, 246, 254, 254, 255, 256, 258, 259, 285, 291, 298, 306, 309, 311, 317, 323, 324, 328, 348, 350, 355, 367, 368, 420, 439, 442, 443, 452, 460, 461, 467, 494, 507, 511, 521, 536, 538, 572, 572, 582, 583, 586, 591, 631, 636, 649, 659, 933 (×2), 938, 938, 940, 948, 969, 977, 1004, 1015, 1070, 1070, 1085, 1087, 1134, 1139; ζ = 1/4*: 35, 35, 57, 99, 100, 143, 157, 172, 174, 175, 179, 189, 194, 198, 201, 206, 207, 215, 223, 228, 235, 237, 241, 242, 247, 251, 263, 265, 273, 284, 297, 297, 302, 309, 315, 323, 323, 324, 324, 345, 350, 354, 367, 368, 422, 435, 442, 443, 455, 460, 461, 465, 498, 506, 512, 519, 536, 538, 572, 572, 582, 582, 587, 590, 632, 635, 651, 658, 933 (×2), 938, 938, 941, 946, 970, 976, 1005, 1013, 1070, 1071, 1086, 1087, 1137, 1140; ζ = 1/2: 68 (×2), 69 (×2), 113 (×2), 160 (×2), 175 (×2), 190 (×2), 199 (×2), 203 (×2), 212 (×2), 223 (×2), 231 (×2), 240 (×2), 249 (×2), 267 (×2), 280 (×2), 298 (×2), 308 (×2), 317 (×2), 323 (×2), 337 (×2), 352 (×2), 367 (×2), 428 (×2), 443 (×2), 458 (×2), 462 (×2), 503 (×2), 514 (×2), 537 (×2), 572 (×2), 582 (×2), 589 (×2), 633 (×2), 655 (×2), 933 (×2), 938 (×2), 943 (×2), 973 (×2), 1009 (×2), 1071 (×2), 1086 (×2), 1140 (×2).", "Along (0, ζ, 0), ζ = 0: 0 (×3), 114, 121, 126, 163, 171, 176, 181, 181, 193, 194, 195, 198, 202, 203, 215, 226, 241, 242, 242, 252, 254, 254, 256, 258, 259, 266, 270, 285, 291, 306, 306, 309, 311, 321, 323, 324, 328, 350, 360, 360, 367, 420, 439, 443, 452, 452, 460, 467, 494, 494, 496, 511, 516, 538, 561, 568, 572, 572, 582, 583, 591, 631, 636, 649, 649, 932, 933, 938, 938, 948, 969, 977, 1004, 1015, 1023, 1045, 1070, 1070, 1085, 1096, 1139; ζ = 1/4*: 55, 60, 96, 125, 131, 135, 155, 160, 162, 176, 177, 190, 200, 204, 209, 210, 214, 222, 229, 230, 238, 243, 248, 253, 254, 258, 263, 270, 271, 273, 285, 288, 300, 301, 303, 311, 311, 327, 328, 329, 349, 350, 355, 357, 427, 445, 446, 449, 457, 472, 473, 489, 493, 496, 502, 509, 537, 560, 564 (×2), 578, 585, 586, 590, 633, 637, 646, 646, 930, 931, 936, 937, 955, 967, 984, 1000, 1027, 1029, 1043, 1067, 1074, 1087, 1092, 1123; ζ = 1/2: 110 (×2), 114 (×2), 145 (×2), 148 (×2), 166 (×2), 176 (×2), 198 (×2), 218 (×2), 225 (×2), 232 (×2), 239 (×2), 247 (×2), 266 (×2), 269 (×2), 283 (×2), 287 (×2), 288 (×2), 294 (×2), 325 (×2), 334 (×2), 344 (×2), 344 (×2), 437 (×2), 450 (×2), 475 (×2), 487 (×2), 491 (×2), 494 (×2), 546 (×2), 560 (×2), 586 (×2), 588 (×2), 639 (×2), 641 (×2), 932 (×2), 932 (×2), 962 (×2), 993 (×2), 1036 (×2), 1054 (×2), 1083 (×2), 1098 (×2).", "Along (0, 0, ζ), ζ = 0: 0 (×3), 114, 121, 126, 163, 171, 176, 181, 181, 193, 194, 195, 198, 201, 203, 215, 222, 228, 241, 242, 246, 254, 254, 255, 256, 259, 259, 270, 285, 304, 306, 306, 311, 312, 321, 323, 324, 328, 350, 355, 360, 420, 420, 439, 442, 443, 452, 460, 461, 467, 494, 495, 516, 536, 538, 557, 568, 572, 579, 582, 583, 591, 631, 649, 649, 657, 932, 934, 938, 938, 940, 948, 969, 977, 1004, 1015, 1023, 1070, 1085, 1096, 1123, 1172; ζ = 1/4*: 69, 75, 123, 128, 130, 131, 163, 168, 170, 174, 182, 188, 192, 200, 206, 214, 218, 219, 222, 228, 239, 241, 244, 247, 248, 252, 253, 256, 260, 264, 278, 282, 296, 298, 310, 312, 313, 316, 324, 332, 339, 342, 357, 392, 428, 436, 446, 447, 465, 469, 470, 474, 490, 496, 523, 532, 532, 543, 560, 566, 583, 586, 586, 592, 626, 639, 651, 660, 934, 934, 940 (×2), 943, 952, 963, 973, 1006, 1017, 1023, 1073, 1098, 1110, 1121, 1166; ζ = 1/2: 118 (×2), 135 (×2), 151 (×2), 164 (×2), 167 (×2), 175 (×2), 202 (×2), 203 (×2), 223 (×2), 225 (×2), 232 (×2), 246 (×2), 250 (×2), 252 (×2), 263 (×2), 280 (×2), 288 (×2), 307 (×2), 312 (×2), 330 (×2), 330 (×2), 353 (×2), 434 (×2), 451 (×2), 475 (×2), 477 (×2), 496 (×2), 528 (×2), 533 (×2), 557 (×2), 585 (×2), 588 (×2), 628 (×2), 657 (×2), 934 (×2), 942 (×2), 952 (×2), 963 (×2), 1012 (×2), 1045 (×2), 1112 (×2), 1151 (×2)."]}, "run_times": {"this_calculation": ["r²SCAN+U single point (28 atoms, 32 k-points, spin-polarised): 41 s on 4 vCPUs (AMD EPYC).", "r²SCAN+U single point, 114 runs (spin-polarised): from 10 s (28 atoms, 32 k-points) to 1.9 min (56 atoms, 16 k-points) on 16 vCPUs, summing to 61 min.", "PBEsol+U single point (28 atoms, 36 k-points, spin-polarised): 24 s on 4 vCPUs (AMD EPYC).", "PBEsol+U single point (28 atoms, 144 k-points, spin-polarised): 18 s on 16 vCPUs (AMD EPYC).", "PBEsol+U relaxation (28 atoms, 36 k-points, spin-polarised, 5 steps): 21 s on 16 vCPUs (Intel Xeon).", "PBEsol+U single point with band energies, 2 runs (28 atoms, 144 k-points, spin-polarised): 19 s (bands at 25 k-points) and 58 s (bands at 72 k-points) on 16 vCPUs (AMD EPYC).", "PBEsol+U DFPT permittivity and Born charges with their ground state (28 atoms, 36 k-points, spin-polarised): 4.3 min on 16 vCPUs (Intel Xeon).", "phonopy, phonon spectrum and thermal properties from given force constants (28 atoms): 7 s on 4 vCPUs (AMD EPYC).", "phonopy, phonon dispersion from given force constants (28 atoms): 3 s on 4 vCPUs (AMD EPYC).", "Together these used 18 vCPU-hours."]}}